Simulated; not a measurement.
{"formula": "SrMg2BiSb", "space_group": "P3m1", "property": "Bader charges", "method": {"name": "r²SCAN+rVV10, with Bader's analysis of the density", "program": "our DFT code", "known_error": "In our tests on over 100 crystals, our DFT code's and VASP's mean charges of an element differed by 0.01 e in the median, and by about 0.3 e at most, in perchlorates, where our DFT code's match a calculation with all the electrons."}, "notes": ["A Bader charge is not an oxidation state: in a salt it's usually smaller, and in an alloy it also counts how the atoms share the space.", "Our own script averages the atoms' charges, and gives any maximum of the density on a bond between two like atoms of a non-metal or metalloid to those atoms.", "The values leave out spin–orbit coupling.", "The remaining notes are on the crystal's structure and ground state.", "Without spin–orbit coupling, the gap in r²SCAN+rVV10 of a compound of Pb, Bi or Po can be far wider than the real one, as it is in PbTe and Bi₂Te₃.", "With spin–orbit coupling a gap in r²SCAN+rVV10 is usually too narrow, so it needn't be nearer the real one than the gap without."], "values": {"mean_charges_e": {"Sr": 1.43, "Mg": 1.54, "Bi": -2.22, "Sb": -2.28}, "mean_basin_volumes_Å3": {"Sr": 21.1, "Mg": 8.0, "Bi": 59.1, "Sb": 57.8}}, "structure": {"cell": {"a": 4.753, "c": 7.875}, "sites": [["Sr", "1a", 0, 0, 0], ["Mg", "1b", "1/3", "2/3", 0.3668], ["Mg", "1c", "2/3", "1/3", 0.6203], ["Bi", "1b", "1/3", "2/3", 0.743], ["Sb", "1c", "2/3", "1/3", 0.2532]], "relaxed_in": "r²SCAN+rVV10", "starting_structure": "a calculated one from the Open Quantum Materials Database"}, "ground_state": {"method": "r²SCAN+rVV10", "program": "our DFT code", "energy_above_hull_meV_per_atom": 2, "magnetic_order": "none"}, "run_times": {"this_property": ["Our DFT code, r²SCAN+rVV10 single point with Bader charges (5 atoms, 288 k-points): 16 s on 4 vCPUs (AMD EPYC)."]}}